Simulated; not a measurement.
{"formula": "FeScO3", "space_group": "P6_3/mmc", "property": "magnetic ground state among collinear orders", "method": {"name": "r²SCAN+U (U = 2.5 eV on Fe)", "program": "dft", "known_error": "On oxides and halides with a U in our tests, it told rightly whether a magnet has a net moment or is an antiferromagnet in 158 of 184, missed measured ordered moments by 0.3 μB on average, and gave an order to 10 of 11 that really have none. Its competing phases and elements may have used any of our builds. Put on one zero, their energies agreed within 0.13 meV per atom in nine of ten, but about one magnetic run in fifty ended in another state."}, "notes": ["The moments are spins alone, and a site's is that within a sphere whose radius is about 0.4 of its atom's shortest bond.", "A label such as O1 counts that element's sites, in the structure's order.", "Another structure of this formula, one from the Materials Project in space group P6_3cm, lies 10 meV per atom below the crystal.", "In our tests on oxides, the gap in r²SCAN with a U missed measured ones by 0.5 eV on average, and was about as often too wide as too narrow."], "caution": "Some of these results are doubtful; see the notes after them.", "values": {"magnetic_order": "antiferromagnetic", "kind_of_order_is_decided_in_this_method": true, "net_moment_μB_per_formula_unit": 0.0, "site_moments_μB": {"Fe": [3.81, -3.81], "O1": [0.09, -0.09], "O2": [0.09, -0.09]}, "list_of_orders": [{"order": "the ground state's order (spins opposed in 2/3 of the Fe–Fe pairs at 3.33 Å, 1/3 at 5.77 Å and 2/3 at 6.23 Å)", "energy_meV_per_magnetic_atom": -207}, {"order": "spins opposed in 2/3 of the Fe–Fe pairs at 3.33 Å, 1/3 at 5.77 Å and 1/3 at 6.23 Å", "energy_meV_per_magnetic_atom": -207}, {"order": "spins opposed in 2/3 of the Fe–Fe pairs at 3.33 Å, 2/3 at 5.77 Å and 1/3 at 6.23 Å", "energy_meV_per_magnetic_atom": -205}, {"order": "spins opposed in 2/3 of the Fe–Fe pairs at 3.33 Å, 2/3 at 5.77 Å and half at 6.23 Å", "energy_meV_per_magnetic_atom": -205}, {"order": "parallel spins", "energy_meV_per_magnetic_atom": 0}]}, "structure": {"cell": {"a": 3.309, "c": 11.898}, "sites": [["Fe", "2c", "1/3", "2/3", 0.25], ["Sc", "2a", 0, 0, 0], ["O", "2b", 0, 0, 0.25], ["O", "4f", "1/3", "2/3", 0.0823]], "relaxed_in": "r²SCAN+U (U = 2.5 eV on Fe)", "starting_structure": "a calculated one from the Alexandria database"}, "ground_state": {"method": "r²SCAN+U", "program": "dft", "energy_above_hull_meV_per_atom": 33}, "notes_on_the_results": {"notes": ["By their coarse meshes of k-points, the list's energies can be several meV off.", "Spins are opposed in 2/3 of the Fe–Fe pairs at 3.31 Å.", "This is the lowest state found from nine collinear starts. The list's distances and energies, per Fe, are from rougher runs with fewer k-points, on the structure relaxed from parallel spins. With the two compared states relaxed and with the full k-points, this state lies 217 meV per Fe below parallel spins. The list leaves out further states, from −205 up.", "By our own fit to the orders' energies, the Fe–Fe pairs at 3.33 Å favour opposed spins, yet this order has 1/3 of them parallel. So a non-collinear order, which this search leaves out, is likely to be lower.", "In its magnetic order, a distortion shifts atoms by up to 0.02 Å, which is averaged out in the structure that is given. Before that averaging, Fe has 5 O (1 at 1.89, 2 at 1.92 and 2 at 2.00 Å)."]}}